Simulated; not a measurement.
{"series": "XPS lines: 2 F at the O vacancy of amorphous InGa₃Zn₂O₈ in a stack of amorphous HfO₂ on amorphous InGa₃Zn₂O₈, by its depth at interface 1, amorphous InGa₃Zn₂O₈ under amorphous HfO₂", "what_changes": "its depth, and with it the local bonds and strain, which differ from site to site. The atom with the hole differs too, as each member says", "about": "These values are gathered from the members' own records, and the series may have further members that aren't given here. A pair of members is compared in the methods that have both. The methods disagree on it if two put it in opposite orders, each by more than any stated margin, and it's otherwise too close to tell if one is within that margin. Signs are counted likewise. A percentage is null where the mean size is within the margin. Agreement between methods doesn't show that they're right.", "quantities": [{"quantity": "the added atom's F 1s binding energy from the valence edge of amorphous InGa₃Zn₂O₈, in eV, with the defect in charge 0", "methods_and_checks": ["XPS binding energies by ΔSCF in VASP 6.6.1, with plane waves to 420 eV and PAW potentials, in the screened hybrid HSE06, the meta-GGA r²SCAN and the GGA PBEsol, each self-consistent. A binding energy is the total energy with one core electron taken from one atom, less the ground state's, with the atoms held. The valence electrons relax about the hole. The hole is spherical and has no spin, and the other core electrons are frozen, so there are no multiplets, spin–orbit splittings, satellites or widths. The structures were relaxed beforehand in our DFT code's HSE06. The runs have the one k-point (¼, ¼, ¼). The electron leaves the cell, and the hole's periodic images are removed by this study's own solution of Komsa and Pasquarello's model, with the layers' calculated optical permittivities. That leaves a lone hole at its nearest interface, with the thick layer on each side going on for ever, and with any layer of under 8.5 Å between them as it is. No layer has free carriers. The defect has the lowest form that a search found near its site, from starts that were built by rule or proposed by learned potentials. It's named as it was built, and its bonds show what it became. Only a few of the added and near atoms have a hole. Most near ones were picked for a bond to an added atom or for the largest change of their potential in our DFT code, so they aren't typical. Each charge has the spin that a search for lower electronic states found in our DFT code, and keeps it with the hole. Of the charges that stayed at the defect, those given are up to three that HSE06 has lowest as the Fermi level crosses the upper half of the gap of amorphous InGa₃Zn₂O₈, with the one at its top, and the neutral one of a bare O vacancy. None under −4 was tried, and those over +4 only for some impurities and added protons. The defect's own images are removed by that model too, with static permittivities, and its cell is lined up with the clean stack at the far atoms. Each binding energy is calculated as a difference from the same line in a gas, and put on an absolute scale by the measured F 1s at 694.23 eV in HF (as given in Huang, J. Chem. Theory Comput., 20, 7990, 2024). A shift uses no measured value. The valence edge of amorphous InGa₃Zn₂O₈ is its bulk's, at the layer's middle in the clean stack, in each functional's own bands, and a crystal's includes spin–orbit coupling. Its distance from this cell's last filled level is our DFT code's, with r²SCAN's for PBEsol. A measurement from the Fermi level is higher by that level's height over the edge. Against measurements, this study's HSE06 values (r²SCAN's at metals) were off on average by 0.32 eV (28.4%) in 55 shifts of atoms at interfaces or defects (with the right sign in 50 of the 51 of 0.3 eV or more), 0.33 eV (12.1%) in 16 shifts between layers (with the right sign in 16 of the 16 of 0.3 eV or more) and 0.42 eV (42% of a typical shift of 1 eV) in 38 lines counted from another element's or from a metal's Fermi level. Our marks are 25% with nine right signs in ten for each of the first two groups, and 0.5 eV for the third. By those, the first misses. Without GeO₂'s values, whose miss led us to change Ge's PAW file, the first group was 0.29 eV (26.6%) off, and the first misses. 49 more measured values have no calculated one. A measured peak's assignment to a bonding is itself often inferred, and some were measured on another shell, as Ga's and Ge's 3d. As a test of the frozen core, HSE06's shifts between gas molecules were set against all-electron ΔSCF in PySCF: F 1s was, on average over 9 shifts, 0.05 eV (3%) off, mostly too large. Each value is one atom's, in one small model, and atoms of one bonding differ by a few tenths of an eV in a glass. The core is frozen but for the hole."], "members": [{"member": "a vacancy of O, with 2 F (built at O213), 1.4 Å into the amorphous InGa₃Zn₂O₈ from interface 1: F261, added, with bonds to two Ga", "note": "With the defect in charge 0, 6 bonds beyond the defect's own atoms have formed or broken, so the changes include a rearrangement of the stack."}, {"member": "a vacancy of O, with 2 F (built at O213), 1.4 Å into the amorphous InGa₃Zn₂O₈ from interface 1: F262, added, with bonds to one Hf", "note": "With the defect in charge 0, 6 bonds beyond the defect's own atoms have formed or broken, so the changes include a rearrangement of the stack."}, {"member": "a vacancy of O, with 2 F (built at O227), 2.4 Å into the amorphous InGa₃Zn₂O₈ from interface 1: F261, added, with bonds to one Ga and one In", "HSE06": 682.59, "r²SCAN": 683.47, "PBEsol": 683.51}, {"member": "a vacancy of O, with 2 F (built at O227), 2.4 Å into the amorphous InGa₃Zn₂O₈ from interface 1: F262, added, with bonds to two Ga", "HSE06": 682.32, "r²SCAN": 683.22, "PBEsol": 683.35}]}, {"quantity": "the change that the defect makes in an atom's O 1s binding energy, in eV, with the defect in charge 0", "methods_and_checks": ["XPS binding energies by ΔSCF in VASP 6.6.1, with plane waves to 420 eV and PAW potentials, in the screened hybrid HSE06, the meta-GGA r²SCAN and the GGA PBEsol, each self-consistent. A binding energy is the total energy with one core electron taken from one atom, less the ground state's, with the atoms held. The valence electrons relax about the hole. The hole is spherical and has no spin, and the other core electrons are frozen, so there are no multiplets, spin–orbit splittings, satellites or widths. The structures were relaxed beforehand in our DFT code's HSE06. The runs have the one k-point (¼, ¼, ¼). The electron leaves the cell, and the hole's periodic images are removed by this study's own solution of Komsa and Pasquarello's model, with the layers' calculated optical permittivities. That leaves a lone hole at its nearest interface, with the thick layer on each side going on for ever, and with any layer of under 8.5 Å between them as it is. No layer has free carriers. The defect has the lowest form that a search found near its site, from starts that were built by rule or proposed by learned potentials. It's named as it was built, and its bonds show what it became. Only a few of the added and near atoms have a hole. Most near ones were picked for a bond to an added atom or for the largest change of their potential in our DFT code, so they aren't typical. Each charge has the spin that a search for lower electronic states found in our DFT code, and keeps it with the hole. Of the charges that stayed at the defect, those given are up to three that HSE06 has lowest as the Fermi level crosses the upper half of the gap of amorphous InGa₃Zn₂O₈, with the one at its top, and the neutral one of a bare O vacancy. None under −4 was tried, and those over +4 only for some impurities and added protons. The defect's own images are removed by that model too, with static permittivities, and its cell is lined up with the clean stack at the far atoms. Each binding energy is calculated as a difference from the same line in a gas, and put on an absolute scale by the measured O 1s at 539.9 eV in H₂O (as given in Huang, J. Chem. Theory Comput., 20, 7990, 2024). A shift uses no measured value. The valence edge of amorphous InGa₃Zn₂O₈ is its bulk's, at the layer's middle in the clean stack, in each functional's own bands, and a crystal's includes spin–orbit coupling. Its distance from this cell's last filled level is our DFT code's, with r²SCAN's for PBEsol. A measurement from the Fermi level is higher by that level's height over the edge. Against measurements, this study's HSE06 values (r²SCAN's at metals) were off on average by 0.32 eV (28.4%) in 55 shifts of atoms at interfaces or defects (with the right sign in 50 of the 51 of 0.3 eV or more), 0.33 eV (12.1%) in 16 shifts between layers (with the right sign in 16 of the 16 of 0.3 eV or more) and 0.42 eV (42% of a typical shift of 1 eV) in 38 lines counted from another element's or from a metal's Fermi level. Our marks are 25% with nine right signs in ten for each of the first two groups, and 0.5 eV for the third. By those, the first misses. Without GeO₂'s values, whose miss led us to change Ge's PAW file, the first group was 0.29 eV (26.6%) off, and the first misses. 49 more measured values have no calculated one. A measured peak's assignment to a bonding is itself often inferred, and some were measured on another shell, as Ga's and Ge's 3d. Of the shifts in the first two groups, O's 12 were 0.50 eV (32.1%) off. As a test of the frozen core, HSE06's shifts between gas molecules were set against all-electron ΔSCF in PySCF: O 1s was, on average over 15 shifts, 0.02 eV (1%) off. Each value is one atom's, in one small model, and atoms of one bonding differ by a few tenths of an eV in a glass. The core is frozen but for the hole."], "members": [{"member": "a vacancy of O, with 2 F (built at O213), 1.4 Å into the amorphous InGa₃Zn₂O₈ from interface 1: O72, 2.8 Å from the defect's centre, with bonds to two Hf and one Zn", "note": "With the defect in charge 0, 6 bonds beyond the defect's own atoms have formed or broken, so the changes include a rearrangement of the stack."}, {"member": "a vacancy of O, with 2 F (built at O227), 2.4 Å into the amorphous InGa₃Zn₂O₈ from interface 1: O85, 2.5 Å from the defect's centre, with bonds to two Zn and one Ga", "HSE06": 0.43, "r²SCAN": 0.41, "PBEsol": 0.38}]}]}